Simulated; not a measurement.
{"formula": "Sc3Ir2Zn", "space_group": "Cmmm", "property": "orbital make-up of the electronic states", "method": {"name": "r²SCAN, with Löwdin's projections of the states", "program": "our DFT code", "known_error": "In our tests on 61 crystals, our DFT code and VASP agreed within 0.05 eV on a centre and 1 point on a share nine times in ten, but another choice of orbitals often changes a share by 10 to 60% of itself, and typically moves a centre by 0.1 eV, or by 0.3 for an early metal's d and 0.7 for a metal's p."}, "notes": ["Our DFT code projects the states on free atoms' orbitals, made orthogonal by Löwdin's method, and our own script averages over energy, so counts and shares are approximate.", "A shell's centre is the mean energy of the middle 80% of its filled states, over all its element's atoms, and its marks are the means around their 10% and 90% points. Its count includes its share of the bonds, so a formally empty shell has one too.", "In our tests against measurement (in arXiv:1505.05245 and arXiv:2007.11150), r²SCAN put the d states of Zn and Cd 1.6 to 3.2 eV too high.", "Energies are from the Fermi level, and states are counted down to −12 eV, or −17 for Sc 3d and Zn 3d. A shell may have gaps between its marks, so its centre is a mean and needn't be a level. Weight in a distant band can pull a mark far out, and the centre too.", "Densities of states are of both spins, and are converged to about 5%, except beside narrow peaks and in dips. Those at the Fermi level are averaged over about 0.1 eV, so beside a steep edge they take in its tail.", "The rest of the states lies in shells that aren't named, such as most elements' outer s, or in no orbital, as between the atoms. Most metals' empty p shells aren't projected on, so their neighbours' counts and shares take in part of that weight.", "The d shell of Sc is wide enough to take in part of the neighbours' states, so its weight in the filled states and at the Fermi level can be too high.", "These states are calculated without spin–orbit coupling, which would split Ir 5d."], "values": {"filled_shells": {"Sc 3d": {"electrons_per_atom": 2.0, "centre_eV": -2.41, "lower_mark_eV": -4.6, "upper_mark_eV": -0.4}, "Ir 5d": {"electrons_per_atom": 8.1, "centre_eV": -2.87, "lower_mark_eV": -4.1, "upper_mark_eV": -1.7}, "Zn 3d": {"electrons_per_atom": 9.9, "centre_eV": -7.41, "lower_mark_eV": -7.5, "upper_mark_eV": -7.3}}, "states_at_the_fermi_level_per_eV_per_atom": 0.52, "mean_states_per_eV_per_atom_in_ranges_from_the_fermi_level": {"−1.5 to 0 eV": 0.46, "−0.3 to 0 eV": 0.5, "0 to 0.3 eV": 0.46, "0 to 1.5 eV": 0.56}, "shares_at_the_fermi_level_percent": {"Sc 3d": 53, "Ir 5d": 12, "Zn 3d": 1, "the rest": 34}, "states_at_the_fermi_level_per_eV_per_atom_of_its_element": {"Sc 3d": 0.55, "Ir 5d": 0.19, "Zn 3d": 0.023}}, "structure": {"cell": {"a": 4.626, "b": 13.883, "c": 3.188}, "sites": [["Sc", "2a", 0, 0, 0], ["Sc", "4i", 0, 0.3295, 0], ["Ir", "4j", 0, 0.1652, 0.5], ["Zn", "2c", 0.5, 0, 0.5]], "relaxed_in": "r²SCAN", "starting_structure": "a guess, made by putting other elements into another crystal's structure, and relaxing or resizing it with learned potentials"}, "ground_state": {"method": "r²SCAN", "program": "our DFT code", "energy_above_hull_meV_per_atom": 11, "magnetic_order": "none"}, "notes_on_the_results": {"notes": ["Within 1.5 eV of the Fermi level the density of states, per eV and atom and averaged over about 0.1 eV, is highest (1.10) at +1.40 eV. Within 1.5 eV of the Fermi level it is lowest (0.16) at +0.50 eV."]}, "run_times": {"this_property": ["Our DFT code, r²SCAN single point with density of states (6 atoms, 704 k-points, 4,725-point k-mesh for the density of states): 12 s on 16 vCPUs (AMD EPYC)."]}}